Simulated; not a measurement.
{"material": "amorphous Hf₉₂La₈ oxide", "family": "amorphous high-κ oxides", "design": {"base": "Hf", "second": "La", "second_percent": 8, "third": null, "third_percent": 0, "fourth": null, "fourth_percent": 0, "nitrogen": 0}, "nominal_atomic_percent": {"Hf": 31.08, "La": 2.7, "O": 66.22}, "method": "One cell of this glass, which learned potentials quenched from the melt and DFT then relaxed. One cell's values scatter about the glass's. Springs kept the hot anions from pairing. So fast a quench leaves more disorder than a real glass has, and the composition may really crystallise or unmix. VASP then calculated the cells in r²SCAN+rVV10 at one k-point, without spin. A cell counts as relaxed if no force is over 0.15 eV/Å. A learned potential proposes how the ions follow a strain or a field, and directions in which it slides are pinned. That can leave one cell's modulus a fifth too high. The moduli are Voigt's averages, an upper bound. Neighbours are counted within 1.32 times the cation's usual distance to its three nearest anions, and their means are over the cations. The mean bond length averages each kind of bond's median. The formation energy is from the elements' crystals and molecules, whose runs had their own cutoff and k-meshes, with no correction. The electrons' responses are plain r²SCAN's. The spectrum is of independent electrons on a finer mesh, with the empty bands raised by HSE06's shift. Tauc's line is fitted where α is 30,000 to 200,000 per cm, and no gap is given where it ends well below the cells' lowest transitions. The index is at 633 nm, from ε∞ in a finite field, with that spectrum's dispersion.", "check_against_measurements": {"summary": "Against measurements on dense films and bulk glasses of oxides and oxynitrides, this method's mean error, and its root-mean-square error in a change, were: density 1% low and 5% (45 cases); Young's modulus 18% low and 21% (29 cases); index 1% high and 3% (34 cases); dielectric constant κ 3% low and 37% (76 cases); Tauc gap 13% low and 23% (31 cases, and 1 with no value). Over amorphous materials of all sorts, they were 1% high and 2% for 50 bond lengths, and 1% high and 13% for 53 coordination numbers. No formation energy or thermal conductivity was compared.", "properties": {"density": {"bar": "met", "least_change_taken_as_resolved": "12%"}, "Young's modulus": {"bar": "missed, with an error in a change of 21% (23% among films), against a bar of 11% and 64% for predicting no change", "least_change_taken_as_resolved": "26%"}, "refractive index": {"bar": "missed, with an error in a change of 4.1% among films, against a bar of 3.5% and 19% for predicting no change", "least_change_taken_as_resolved": "7%"}, "dielectric constant κ": {"bar": "missed, with an error in a change of 37% (45% among films), against a bar of 15% and 90% for predicting no change", "least_change_taken_as_resolved": "57%"}, "Tauc gap": {"bar": "missed, with an error in a change of 23%, against a bar of 9% and 39% for predicting no change", "least_change_taken_as_resolved": "26%"}, "mean bond length": {"bar": "missed, with an error in a change of 2.7% among films, against a bar of 2% and 22% for predicting no change", "least_change_taken_as_resolved": "4%"}, "mean coordination number": {"bar": "missed, with an error in a change of 13% (15% among films), against a bar of 10% and 69% for predicting no change", "least_change_taken_as_resolved": "17%"}}}, "atoms_in_the_cell": {"Hf": 30, "La": 4, "O": 66}, "density_g_per_cm3": 9.021, "youngs_modulus_gpa": 143.517, "mean_coordination": 6.618, "mean_bond_length_angstrom": 2.161, "formation_energy_ev_per_atom": -3.762, "bulk_modulus_gpa": 139.341, "shear_modulus_gpa": 54.021, "failures": [], "structure_from_the_learned_potential": {"cubic_cell_side_angstrom": 10.888, "positions_angstrom": {"Hf": [[8.521, 9.661, 2.267], [1.085, 8.521, 6.377], [2.618, 10.728, 3.41], [2.797, 3.029, 4.645], [7.98, 6.174, 2.416], [9.562, 3.902, 10.709], [0.442, 8.04, 3.161], [10.734, 0.36, 5.191], [8.995, 2.78, 7.319], [6.465, 0.198, 7.44], [4.128, 8.809, 1.384], [9.104, 9.368, 8.274], [7.036, 0.877, 0.239], [8.266, 8.59, 5.13], [2.143, 7.951, 9.245], [9.515, 6.205, 8.269], [1.383, 5.81, 0.577], [6.12, 2.947, 5.583], [6.451, 3.446, 9.28], [3.092, 0.589, 6.683], [0.941, 2.343, 1.619], [4.469, 3.374, 1.829], [5.161, 8.875, 4.617], [1.031, 9.999, 0.554], [7.058, 8.438, 10.462], [5.923, 0.742, 3.314], [4.411, 5.706, 10.269], [0.439, 0.856, 8.691], [5.221, 5.931, 4.023], [8.612, 2.667, 3.281]], "La": [[3.686, 0.893, 10.188], [1.405, 4.084, 8.163], [6.023, 6.741, 7.224], [0.013, 4.894, 4.593]], "O": [[0.914, 1.062, 10.725], [4.504, 10.836, 7.873], [1.004, 0.449, 2.341], [10.122, 4.622, 6.99], [2.261, 1.76, 8.321], [3.71, 7.709, 10.634], [4.67, 7.615, 2.939], [1.035, 9.631, 4.502], [5.963, 1.368, 9.468], [6.45, 2.75, 3.548], [8.239, 2.911, 5.442], [6.195, 5.31, 2.365], [10.303, 2.646, 9.047], [8.498, 0.534, 7.783], [5.928, 4.91, 5.705], [9.783, 2.742, 1.549], [0.643, 7.114, 5.014], [4.526, 7.206, 5.528], [7.784, 0.842, 2.304], [6.885, 9.645, 3.645], [8.871, 4.652, 3.446], [6.004, 6.885, 9.786], [6.531, 9.214, 6.198], [1.25, 10.544, 7.032], [10.217, 1.934, 4.08], [4.099, 2.367, 6.135], [2.704, 8.036, 7.345], [5.341, 3.953, 0.049], [1.423, 3.465, 3.221], [5.076, 4.767, 8.529], [8.425, 7.318, 6.839], [0.177, 7.628, 8.006], [10.614, 1.687, 6.778], [0.991, 7.789, 0.027], [2.511, 5.799, 9.45], [3.588, 10.046, 5.268], [9.249, 10.245, 4.158], [6.924, 7.107, 4.413], [6.15, 0.806, 5.394], [9.883, 9.441, 6.377], [5.605, 9.786, 0.308], [10.696, 5.441, 9.664], [1.845, 4.213, 5.933], [2.937, 2.535, 0.954], [1.868, 1.174, 4.938], [0.736, 3.936, 0.333], [6.812, 2.497, 7.466], [3.297, 5.258, 1.079], [0.638, 6.198, 2.399], [8.703, 5.395, 0.76], [8.18, 4.484, 8.75], [7.056, 9.533, 8.697], [3.017, 10.518, 1.072], [3.908, 1.658, 3.372], [4.058, 4.291, 3.68], [2.152, 9.91, 9.61], [9.231, 7.706, 3.477], [10.416, 9.251, 1.742], [8.237, 10.175, 0.271], [7.873, 2.637, 10.621], [4.568, 10.122, 2.998], [10.44, 10.114, 9.485], [5.479, 1.54, 1.333], [2.186, 8.753, 2.373], [7.542, 7.978, 1.481], [8.728, 7.709, 9.474]]}}, "structure_relaxed_by_dft": {"cubic_cell_side_angstrom": 10.864, "positions_angstrom": {"Hf": [[8.504, 9.632, 2.256], [1.071, 8.515, 6.354], [2.593, 10.669, 3.4], [2.789, 3.0, 4.619], [7.959, 6.158, 2.422], [9.542, 3.878, 10.689], [0.472, 8.005, 3.15], [10.7, 0.38, 5.18], [8.971, 2.784, 7.298], [6.46, 0.182, 7.42], [4.115, 8.758, 1.4], [9.101, 9.313, 8.257], [7.021, 0.862, 0.22], [8.255, 8.586, 5.111], [2.131, 7.968, 9.217], [9.479, 6.185, 8.272], [1.366, 5.804, 0.56], [6.108, 2.925, 5.57], [6.421, 3.439, 9.254], [3.093, 0.589, 6.67], [0.965, 2.346, 1.606], [4.513, 3.383, 1.839], [5.146, 8.852, 4.609], [0.942, 10.017, 0.489], [7.035, 8.417, 10.441], [5.896, 0.728, 3.29], [4.389, 5.696, 10.242], [0.442, 0.866, 8.649], [5.221, 5.904, 4.031], [8.586, 2.645, 3.261]], "La": [[3.677, 0.869, 10.2], [1.4, 4.088, 8.143], [6.017, 6.727, 7.214], [0.01, 4.869, 4.579]], "O": [[0.905, 1.106, 10.682], [4.507, 10.809, 7.855], [0.997, 0.447, 2.319], [10.1, 4.631, 6.975], [2.265, 1.773, 8.295], [3.714, 7.716, 10.582], [4.721, 7.581, 2.932], [0.996, 9.621, 4.495], [5.938, 1.366, 9.437], [6.416, 2.742, 3.524], [8.222, 2.879, 5.417], [6.178, 5.27, 2.357], [10.273, 2.666, 9.021], [8.498, 0.525, 7.77], [5.946, 4.888, 5.704], [9.766, 2.736, 1.539], [0.64, 7.094, 5.008], [4.513, 7.178, 5.517], [7.767, 0.826, 2.282], [6.868, 9.604, 3.626], [8.842, 4.628, 3.436], [5.987, 6.863, 9.76], [6.513, 9.189, 6.188], [1.236, 10.535, 7.003], [10.21, 1.967, 4.065], [4.11, 2.345, 6.105], [2.698, 8.02, 7.323], [5.343, 3.958, 0.05], [1.429, 3.47, 3.209], [5.028, 4.747, 8.507], [8.43, 7.353, 6.867], [0.16, 7.669, 8.019], [10.593, 1.708, 6.764], [1.015, 7.822, 0.061], [2.483, 5.813, 9.436], [3.566, 10.014, 5.259], [9.207, 10.253, 4.148], [6.931, 7.073, 4.43], [6.146, 0.786, 5.361], [9.864, 9.437, 6.354], [5.594, 9.788, 0.317], [10.676, 5.461, 9.669], [1.843, 4.173, 5.918], [2.959, 2.532, 0.965], [1.858, 1.164, 4.932], [0.747, 3.924, 0.315], [6.806, 2.477, 7.447], [3.283, 5.27, 1.081], [0.604, 6.167, 2.378], [8.669, 5.37, 0.764], [8.137, 4.504, 8.714], [7.047, 9.503, 8.679], [2.94, 10.4, 1.057], [3.899, 1.628, 3.365], [4.06, 4.272, 3.686], [2.117, 9.936, 9.537], [9.212, 7.697, 3.472], [10.405, 9.233, 1.759], [8.235, 10.14, 0.258], [7.853, 2.626, 10.576], [4.554, 10.088, 2.983], [10.421, 10.102, 9.486], [5.474, 1.547, 1.319], [2.278, 8.66, 2.529], [7.508, 7.952, 1.482], [8.703, 7.682, 9.487]]}}, "run_times": ["melt and quench on the learned potential PET-MAD-S 1.6 (with VASP's single points, to correct its pressure), 4 runs (98 to 101 atoms): 7,021 to 7,591 s each on 4 vCPUs (AMD EPYC).", "r²SCAN+rVV10 relaxation in VASP, 6 runs (98 to 101 atoms): 359 to 3,070 s each on 16 vCPUs (AMD EPYC, Intel Xeon).", "r²SCAN response to a field in VASP, 4 runs (98 to 101 atoms): 1,919 to 3,074 s each on 16 vCPUs (AMD EPYC).", "r²SCAN+rVV10 force constants in VASP, 4 runs (98 to 101 atoms): 711 to 1,307 s each on 16 vCPUs (AMD EPYC, Intel Xeon).", "r²SCAN+rVV10 elastic constants in VASP, 6 runs (98 to 101 atoms): 1,041 to 3,872 s each on 16 vCPUs (AMD EPYC).", "HSE06 levels in VASP, 4 runs (98 to 101 atoms): 255 to 615 s each on 16 vCPUs (AMD EPYC, Intel Xeon).", "r²SCAN optical spectrum in VASP, 4 runs (98 to 101 atoms): 659 to 1,080 s each on 16 vCPUs (AMD EPYC).", "melt and quench on the learned potential PET-MAD-S 1.6, 2 runs (100 atoms): 3,652 to 4,502 s each on 4 vCPUs (Intel Xeon)."]}